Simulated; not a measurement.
{"formula": "CaRhAu", "space_group": "Imma", "property": "orbital make-up of the electronic states", "method": {"name": "r²SCAN, with Löwdin's projections of the states", "program": "our DFT code", "known_error": "In our tests on 61 crystals, our DFT code and VASP agreed within 0.05 eV on a centre and 1 point on a share nine times in ten, but another choice of orbitals often changes a share by 10 to 60% of itself, and typically moves a centre by 0.1 eV, or by 0.3 for an early metal's d and 0.7 for a metal's p."}, "notes": ["Our DFT code projects the states on free atoms' orbitals, made orthogonal by Löwdin's method, and our own script averages over energy, so counts and shares are approximate.", "A shell's centre is the mean energy of the middle 80% of its filled states, over all its element's atoms, and its marks are the means around their 10% and 90% points. Its count includes its share of the bonds, so a formally empty shell has one too.", "Energies are from the Fermi level, and states are counted down to −12 eV. A shell may have gaps between its marks, so its centre is a mean and needn't be a level. Weight in a distant band can pull a mark far out, and the centre too.", "Densities of states are of both spins, and are converged to about 5%, except beside narrow peaks and in dips. Those at the Fermi level are averaged over about 0.1 eV, so beside a steep edge they take in its tail.", "The rest of the states lies in shells that aren't named, such as most elements' outer s, or in no orbital, as between the atoms. Most metals' empty p shells aren't projected on, so their neighbours' counts and shares take in part of that weight.", "The empty d shell of Ca is projected on for the shares, and not for the counts.", "The d shell of Ca is wide enough to take in part of the neighbours' states, so its weight at the Fermi level can be too high.", "These states are calculated without spin–orbit coupling, which would split Au 5d."], "structure": {"cell": {"a": 5.415, "b": 5.561, "c": 7.647}, "sites": [["Ca", "4e", 0, 0.25, 0.6172], ["Rh", "4c", 0.25, 0.25, 0.25], ["Au", "4a", 0, 0, 0]], "relaxed_in": "r²SCAN", "starting_structure": "a calculated one, made by putting other elements into a structure from the Materials Project or the Crystallography Open Database and relaxing it with the learned potential PET-OMat"}, "values": {"filled_shells": {"Rh 4d": {"electrons_per_atom": 8.7, "centre_eV": -1.94, "lower_mark_eV": -4.4, "upper_mark_eV": -0.7}, "Au 5d": {"electrons_per_atom": 9.7, "centre_eV": -5.06, "lower_mark_eV": -6.1, "upper_mark_eV": -3.0}}, "states_at_the_fermi_level_per_eV_per_atom": 0.69, "mean_states_per_eV_per_atom_in_ranges_from_the_fermi_level": {"−1.5 to 0 eV": 0.98, "−0.3 to 0 eV": 0.53, "0 to 0.3 eV": 0.67, "0 to 1.5 eV": 0.51}, "shares_at_the_fermi_level_percent": {"Rh 4d": 56, "Ca 3d": 11, "Au 5d": 8, "the rest": 25}, "states_at_the_fermi_level_per_eV_per_atom_of_its_element": {"Ca 3d": 0.23, "Rh 4d": 1.15, "Au 5d": 0.17}}, "ground_state": {"method": "r²SCAN", "program": "our DFT code", "energy_above_hull_meV_per_atom": 21, "magnetic_order": "none"}, "notes_on_the_results": {"notes": ["Within 1.5 eV of the Fermi level the density of states, per eV and atom and averaged over about 0.1 eV, is highest (2.08) at −1.35 eV. It stays above half of that from −1.63 to −1.07 eV, which reaches beyond those 1.5 eV. Within 1.5 eV of the Fermi level it is lowest (0.35) at the upper end of that range."]}, "run_times": {"this_property": ["Our DFT code, r²SCAN single point with density of states, 2 runs (6 atoms, 9×9×9 k-mesh, 17×17×17 k-mesh for the density of states): 22 to 24 s each on 16 vCPUs (AMD EPYC).", "Of these, the runs added for the analysis of the shells (methods run: r²SCAN) used 6.4 vCPU-minutes.", "Of these, the runs added for the analysis of the Fermi level (methods run: r²SCAN) used 5.9 vCPU-minutes.", "A calculation may also rest on runs that weren't added for it."]}}